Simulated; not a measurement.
{"formula": "Co", "space_group": "P6_3/mmc", "property": "sound speeds, the Debye temperature, and rough estimates of the thermal conductivity", "method": {"name": "Christoffel's equation for sound, starting from the crystal as relaxed in OFR2", "program": "VASP 6.6.1", "run_in": "OFR2", "by_quantity": ["Debye temperature, longitudinal speed of sound, transverse speed of sound: OFR2, from the elastic constants"], "in_general": "The elastic constants, from strained cells in the ground state's own method, give the speeds and the Debye temperature. Cahill's model gives the conductivity of a glass, and Slack's formula a rough one for the crystal, with no scattering calculated and the anharmonicity guessed from Poisson's ratio. In our test on 51 measured crystals, with r²SCAN's elastic constants, Slack's was typically off by a factor of 2.6, either way. The ground state's own program gives the stresses. Our own scripts fit the elastic constants to them, and apply the published formulas."}, "structure": {"cell": {"a": 2.458, "c": 3.976}, "sites": [["Co", "2c", "1/3", "2/3", 0.25]], "relaxed_in": "OFR2", "starting_structure": "a measured one from the Crystallography Open Database"}, "values": {"longitudinal_sound_speed_of_a_polycrystal_in_km/s": 6.47, "shear_sound_speed_of_a_polycrystal_in_km/s": 3.45, "Debye_mean_of_the_sound_speeds_in_km/s": 3.83, "highest_sound_speed_in_any_direction_in_km/s": 6.98, "lowest_sound_speed_in_any_direction_in_km/s": 3.21, "acoustic_impedance_of_a_polycrystal_in_MRayl": 60.9, "Debye_temperature_from_the_elastic_constants_in_K": 523, "least_lattice_thermal_conductivity_at_300_K_by_Cahill's_model_in_W/(m_K)": 1.27, "lattice_thermal_conductivity_at_300_K_by_Slack's_formula_in_W/(m_K)": null}, "notes_on_the_results": {"notes": ["Sound, from the elastic constants by VASP's OFR2: in a polycrystal 6.47 km/s lengthwise and 3.45 in shear, from a bulk modulus of 245 GPa, a shear modulus of 112 GPa and a density of 9.41 g/cm³. Its acoustic impedance is 60.9 MRayl.", "The three waves' speeds in km/s are 6.51, 3.35 and 3.21 along a; 6.98, 3.35 and 3.35 along c. Over all directions they range from 3.21 to 6.98.", "Debye temperature: 523 K, from a mean speed of 3.83 km/s, which is over the single crystal's directions and weights the slowest waves most.", "Cahill's model gives 1.27 W/(m K) at 300 K for the conductivity that its lattice would have as a glass, which is roughly the least that it could have.", "In OFR2 it is a metal, whose electrons carry and scatter heat, so Slack's estimate is left out."]}, "run_times": {"this_calculation": ["The learned potential PET-OMat, finite-difference Hessian to precondition DFT's relaxation, 5 runs (2 atoms): 1 to 11 s each on 4 vCPUs (AMD EPYC), summing to 25 s.", "VASP, OFR2 relaxation in a fixed cell for the elastic constants, 5 runs (2 atoms, 22,869 k-points, spin-polarised): from 3.7 min (1 step) to 80 min (5 steps) on 32 vCPUs (AMD EPYC), summing to 2.6 h.", "Together these used 82 vCPU-hours."]}}